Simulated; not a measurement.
{"formula": "K3As2Te4", "space_group": "C2/c", "property": "electric field gradients and quadrupole couplings", "method": {"name": "r²SCAN+rVV10", "program": "dft", "known_error": "In our tests on 74 crystals, 83 quadrupole couplings of various elements lay typically 10% from the measured ones, and within 25% four times in five, though small ones can be far off."}, "notes": ["The gradients are for atoms at rest. Vzz is the tensor's principal value of largest size. A coupling is the size of eQVzz/h, for the isotope's tabulated quadrupole moment Q (Stone, IAEA, INDC(NDS)-0833, 2021). A site's number counts its element's sites in the structure's order.", "Spin–orbit coupling is left out, which can move the gradients at and beside Te. In our tests it moved some heavy elements' by next to nothing, and Bi's in Bi₂Se₃ by over half."], "structure": {"cell": {"a": 16.009, "b": 9.319, "c": 9.437, "beta": 93.68}, "sites": [["K", "4e", 0, 0.0159, 0.25], ["K", "8f", 0.133, 0.3917, 0.8651], ["As", "8f", 0.2005, 0.1545, 0.5395], ["Te", "8f", 0.059, 0.2816, 0.5059], ["Te", "8f", 0.214, 0.0403, 0.8435]], "relaxed_in": "r²SCAN+rVV10", "starting_structure": "a calculated one from the Alexandria database"}, "values": {"sites": {"K1": {"Vzz_1e21_V_per_m2": 0.93, "asymmetry": 0.78, "isotope": "39K", "quadrupole_coupling_size_MHz": 1.36, "highest_NQR_line_MHz": 0.744}, "K2": {"Vzz_1e21_V_per_m2": -0.64, "asymmetry": 0.42, "isotope": "39K", "quadrupole_coupling_size_MHz": 0.934, "highest_NQR_line_MHz": 0.48}, "As": {"Vzz_1e21_V_per_m2": 4.32, "asymmetry": 0.47, "Vzz_axis": "at 48° to its shortest bond (to As)", "isotope": "75As", "quadrupole_coupling_size_MHz": 32.5, "highest_NQR_line_MHz": 16.8}, "Te1": {"Vzz_1e21_V_per_m2": 67.3, "asymmetry": 0.09}, "Te2": {"Vzz_1e21_V_per_m2": 76.3, "asymmetry": 0.19}}}, "ground_state": {"method": "r²SCAN+rVV10", "program": "dft", "energy_above_hull_meV_per_atom": 73, "magnetic_order": "none"}, "notes_on_the_results": {"notes": ["By Löwdin's projections, As's p orbital along the axis of Vzz holds 1.01 electrons, and the two across it 1.08 each on average. These counts move charge from anions to cations, so they compare only between sites with like neighbours, and to about 0.03 electron. In our tests an imbalance of under 0.2 electron followed the gradient poorly.", "At K1, K2, Te1 and Te2, a coarser mesh of k-points may change the gradient by up to a quarter, or by 0.04 × 10²¹ V/m² where it is small."]}, "run_times": {"this_property": ["r²SCAN+rVV10 single point with electric field gradients, 2 runs (18 atoms): 33 s (135 k-points) and 66 s (288 k-points) on 16 vCPUs (Intel Xeon).", "r²SCAN+rVV10 single point (18 atoms, 135 k-points): 2.5 min on 16 vCPUs (Intel Xeon).", "Together these used 66 vCPU-minutes."]}}